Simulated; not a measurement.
{"formula": "BaSrAg2Se2F2", "space_group": "P4mm", "property": "Seebeck coefficient against doping and temperature", "of": {"carriers": "electrons"}, "method": {"name": "Boltzmann equation at a constant relaxation time, on HSE06's bands with spin–orbit coupling, as our own script fitted them to its levels and r²SCAN's", "program": "The DFT code and BoltzTraP2 26.3.1", "known_error": "In our only tests with gaps over 1 eV in r²SCAN, on three oxides and TiCoSb, whose gaps reach 2.2 eV, it fell short of all 14 measured coefficients, typically by a third. Our checks add no k-points between the lines that a note describes, so a value can occasionally be off by several times what they show, above all where many bands cross near an edge, as in a supercell."}, "notes": ["Each mass is that of one parabolic band with as many electrons and the same conductivity or Seebeck coefficient.", "The values without an axis are for grains of all orientations side by side.", "While one sign of carrier conducts, the coefficient depends on how the relaxation time changes with energy, and not on its length. The second set of values has scattering in proportion to the density of states, which in doped crystals missed measurements by more, nearly always falling short, and sometimes had the wrong sign.", "The highest power factor is sought among the dopings of 10¹⁷ to 10²¹ per cm³ that give the coefficient the carriers' own sign, and leave the Fermi level within 0.5 eV of the gap.", "Doping only moves the Fermi level in the static crystal's bands, which is crude at 10²¹ per cm³. Phonon drag and polarons are left out, and whether the crystal can be so doped or so heated isn't calculated.", "The remaining notes are on the crystal's structure and ground state.", "r²SCAN puts Cu's and Ag's filled d levels too high, so such a compound's gap is typically 0.6 to 1.1 eV too narrow, and can close."], "caution": "Some of these results are doubtful; see the notes after them.", "structure": {"cell": {"a": 4.256, "c": 9.424}, "sites": [["Ag", "2c", 0.5, 0, 0], ["Ba", "1a", 0, 0, 0.3513], ["Sr", "1b", 0.5, 0.5, 0.6582], ["Se", "1a", 0, 0, 0.8124], ["Se", "1b", 0.5, 0.5, 0.1905], ["F", "2c", 0.5, 0, 0.5182]], "relaxed_in": "r²SCAN", "starting_structure": "a calculated one from the Open Quantum Materials Database"}, "values": {"net_doping_per_cm3": [1e+18, 1e+19, 1e+20, 1e+21], "seebeck_coefficient_microvolt_per_K": {"300 K": [-344, -161, -46, null], "600 K": [-436, -243, -89, null], "900 K": [-491, -296, -125, null]}, "seebeck_coefficient_with_scattering_by_density_of_states_microvolt_per_K": {"300 K": [-297, -120, -21, null], "600 K": [-382, -192, -45, null], "900 K": [-433, -238, -70, null]}, "seebeck_coefficient_by_axis_microvolt_per_K": {"a": {"300 K": [-344, -161, -46, null], "600 K": [-436, -244, -90, null], "900 K": [-493, -298, -128, null]}, "c": {"300 K": [-345, -161, -45, null], "600 K": [-435, -242, -84, null], "900 K": [-486, -291, -114, null]}}, "conductivity_over_relaxation_time_1e18_per_ohm_m_s": {"300 K": [0.087, 0.85, 7.2, null], "600 K": [0.081, 0.8, 6.9, null], "900 K": [0.075, 0.74, 6.5, null]}, "conductivity_over_relaxation_time_by_axis_1e18_per_ohm_m_s": {"a": {"300 K": [0.097, 0.95, 8.0, null], "600 K": [0.09, 0.89, 7.8, null], "900 K": [0.084, 0.83, 7.4, null]}, "c": {"300 K": [0.068, 0.66, 5.6, null], "600 K": [0.063, 0.62, 5.3, null], "900 K": [0.057, 0.56, 4.8, null]}}, "fermi_level_above_the_conduction_band_bottom_eV": {"300 K": [-0.04, 0.04, 0.22, null], "600 K": [-0.13, 0.0, 0.21, null], "900 K": [-0.25, -0.06, 0.19, null]}, "conductivity_mass_in_electron_masses": {"300 K": [0.32, 0.33, 0.39, null], "600 K": [0.35, 0.35, 0.41, null], "900 K": [0.38, 0.38, 0.43, null]}, "seebeck_mass_in_electron_masses": {"300 K": [0.31, 0.31, 0.33, null], "600 K": [0.32, 0.32, 0.34, null], "900 K": [0.33, 0.33, 0.34, null]}, "highest_power_factor_over_relaxation_time_1e10_W_per_m_K2_s": {"300 K": 2.3, "600 K": 6.0, "900 K": 10}, "doping_at_that_power_factor_per_cm3": {"300 K": 1e+19, "600 K": 4e+19, "900 K": 7e+19}, "seebeck_coefficient_at_that_power_factor_microvolt_per_K": {"300 K": -138, "600 K": -139, "900 K": -147}, "gap_of_these_bands_eV": 2.03}, "ground_state": {"method": "r²SCAN", "program": "dft", "energy_above_hull_meV_per_atom": 7, "magnetic_order": "none"}, "notes_on_the_results": {"notes": ["The bands are r²SCAN's, corrected by a fit to HSE06's own levels at 40 k-points. Near the edges the fit misses a point that is left out of it by about 1 meV, on average.", "The bands have a gap of 2.03 eV, against a gap of 1.53 eV in r²SCAN with spin–orbit coupling.", "Within 0.3 eV of their bottom, the conduction bands have minima at Γ (one valley).", "The sums count the calculated bands' states within 1.2 eV of the band edges, with BoltzTraP2's limit on the Fermi function's argument (fd._FD_XMAX) set to 60. For the second set, our script finds the mean squared velocity at each energy in bins of 0.005 meV, on up to eight randomly shifted k-meshes.", "BoltzTraP2 interpolated the bands from 230 k-points that symmetry leaves distinct, and misses further points near the edges by about 1 meV. The crystal's lattice planes lie up to 9.4 Å apart, so each k-point near a band edge was put on a line of 12 across the zone, at right angles to those planes. As a check, the sums were repeated with lines of half as many, and with a Fourier series that is smoother from one line to the next, each time with other random shifts. That changes the given tables of Seebeck coefficients and conductivities by 1% or less, with a coefficient's size taken as at least 86 μV/K and at most 500.", "A null Seebeck coefficient at one doping is where the Fermi level would lie over 0.5 eV beyond the gap, which wasn't calculated."]}, "run_times": {"this_property": ["r²SCAN+SOC single point with band energies, 3 runs (8 atoms, 64 k-points): from 18 s (bands at 32 k-points) to 22 s (bands at 52 k-points) on 16 vCPUs (AMD EPYC), summing to 60 s.", "r²SCAN+SOC single point with band energies, 3 runs (8 atoms, 64 k-points): from 17 s (bands at 10 k-points) to 22 s (bands at 5 k-points) on 4 vCPUs (AMD EPYC), summing to 59 s.", "Gaussian-process model of a hybrid's correction to the bands, 3 runs: 1 s each on 4 vCPUs (AMD EPYC), summing to 3 s.", "HSE06+SOC single point with band energies, 2 runs (8 atoms, 32 k-points, light settings): 98 s (bands at 12 k-points) and 2.0 min (bands at 18 k-points) on 16 vCPUs (AMD EPYC).", "r²SCAN+SOC single point with band energies (8 atoms, 64 k-points, bands at 121 k-points): 79 s on 16 vCPUs (Intel Xeon).", "BoltzTraP2, band interpolation and Boltzmann transport, 3 runs (8 atoms, 10 bands): from 27 s to 32 s (both of those: 230 irreducible k-points) on 4 vCPUs (AMD EPYC), summing to 88 s.", "BoltzTraP2, band interpolation and search for valleys (8 atoms, 10 bands, 115 irreducible k-points): 4 s on 4 vCPUs (AMD EPYC).", "Together these used 1.8 vCPU-hours."]}}